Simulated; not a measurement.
{"formula": "PbTe", "space_group": "Fm-3m", "property": "the band gap in LAK, TASK, mTASK or HLE17, semilocal stand-ins for a hybrid", "method": {"name": "a meta-GGA made for gaps, starting from the crystal as relaxed in r²SCAN+rVV10", "program": "VASP 6.6.1", "settings": {"functional": "mTASK"}, "run_in": "mTASK", "in_general": "Each meta-GGA is self-consistent on the ground state's structure and magnetic order, without spin–orbit coupling. In our tests against measured gaps, mean errors for s–p semiconductors and wide-gap insulators were: TASK +0.1 and −0.5 eV, mTASK +0.4 and +0.5, LAK −0.2 and −2.4, HLE17 −0.3 and −1.7, and r²SCAN −0.6 and −2.5. All were low for oxides with empty d shells, and TASK averaged −0.7 in oxides and fluorides. VASP gives the levels, and our own scripts find the band edges. Any check in GPAW calls Libxc through a wrapper of our own for LAK and HLE17, and makes some of its PAW files afresh.", "caveats": ["With Tl, Pb or Bi, mTASK's gaps lay 1.0 eV over the measured ones on average in our six tests, partly for want of spin–orbit coupling."]}, "notes": ["With Tl, Pb or Bi, mTASK's gaps lay 1.0 eV over the measured ones on average in our six tests, partly for want of spin–orbit coupling."], "structure": {"cell": {"a": 6.492}, "sites": [["Pb", "4a", 0, 0, 0], ["Te", "4b", 0.5, 0.5, 0.5]], "relaxed_in": "r²SCAN+rVV10", "starting_structure": "a measured one from the Crystallography Open Database"}, "values": {"band_gap_in_mTASK_in_eV": 1.78, "excess_of_the_least_direct_gap_over_the_band_gap_in_mTASK_in_eV": 0}, "notes_on_the_results": {"notes": ["Band gap in mTASK, by VASP, on the structure that r²SCAN+rVV10 gave: 1.78 eV, direct, at L.", "Band gap in r²SCAN+rVV10 itself, by our DFT code in the ground state: 1.02 eV, direct, at L."]}, "run_times": {"this_calculation": ["VASP, mTASK ground state and band-edge search (2 atoms, 5×5×5 k-mesh): 61 s on 16 vCPUs (Intel Xeon)."]}}